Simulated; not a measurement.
{"formula": "Ca7H12Br2", "space_group": "P-6", "property": "spin–orbit splittings at the band edges", "method": {"name": "r²SCAN with spin–orbit coupling", "program": "dft", "known_error": "In our tests on 11 semiconductors with no atom heavier than tellurium, r²SCAN's split-off energies were typically 5% under the measured ones (in Carrier and Wei, arXiv:cond-mat/0403409), while its gaps are usually too narrow, and its spin splittings have had only one test against measurement (Sakano et al., arXiv:1205.3005)."}, "notes": ["The bands, and so the gap, were made self-consistent with spin–orbit coupling, with no atom moved.", "Coordinates of k are in the reciprocal axes of the conventional cell.", "The remaining notes are on the crystal's structure and ground state.", "The gap in r²SCAN is typically 20 to 30% too narrow, by our tests."], "structure": {"cell": {"a": 9.412, "c": 3.733}, "sites": [["Ca", "1a", 0, 0, 0], ["Ca", "3j", 0.4062, 0.0973, 0], ["Ca", "3k", 0.1071, 0.7179, 0.5], ["H", "3j", 0.1187, 0.2726, 0], ["H", "3j", 0.4213, 0.362, 0], ["H", "3k", 0.0481, 0.4375, 0.5], ["H", "3k", 0.2123, 0.1108, 0.5], ["Br", "1c", "1/3", "2/3", 0], ["Br", "1f", "2/3", "1/3", 0.5]], "relaxed_in": "r²SCAN", "starting_structure": "a guess, made by putting other elements into another crystal's structure, and relaxing or resizing it with learned potentials"}, "values": {"r²SCAN_gap_without_the_coupling_eV": 4.09, "r²SCAN_gap_with_the_coupling_eV": 4.08, "valence_top_at": "near k = (0.33, 0, 0)", "conduction_bottom_at": "H", "valence_spin_splitting_meV": 8, "valence_spin_splitting_coefficient_α_eV_Å": "under 0.05", "conduction_spin_splitting_meV": 4}, "ground_state": {"method": "r²SCAN", "program": "dft", "energy_above_hull_meV_per_atom": 7, "magnetic_order": "none"}, "notes_on_the_results": {"notes": ["Without the coupling, neither edge is a threefold level that lies clear of the other bands, so no split-off energy is given.", "Spins at the valence edge: the band's two branches lie 7.8 meV apart. The edge lies 0.129 Å⁻¹ from M, where time reversal makes them meet, and 6.1 meV higher than the band there. Near M they have no splitting that is linear in k, or one with a coefficient under 0.05 eV Å. The fit gives about 0.043, which is too small to be resolved here.", "Spins at the conduction edge: the band's two branches lie 3.8 meV apart. The edge is a valley away from the k-points at which time reversal makes them meet, so it has no linear coefficient."]}, "run_times": {"this_property": ["r²SCAN+SOC single point with band energies (21 atoms, 54 k-points, with a search for the band edges over many further k-points): 33 s on 16 vCPUs (Intel Xeon)."]}}